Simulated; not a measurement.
{"formula": "Ag2HgSiTe3Se", "space_group": "Cm", "property": "point defect", "of": {"defect": "Te vacancy", "site": ["Te", "2a", 0.3158, 0, 0.7897]}, "method": {"name": "r²SCAN+rVV10 supercell at one k-point, searched from several starting structures in PBEsol, corrected for its size, and set against HSE06's band edges", "program": "VASP 6.6.1, with our DFT code for the band edges and the permittivity, and pydefect 0.10.1 for the correction", "known_error": "Seven anion vacancies' levels were 0.6 eV from measured ones on average; formation energies were 0.5 eV off for Schottky and Frenkel pairs, nearly all in halides, and a like calculation of neutral oxygen vacancies was 0.8 eV off."}, "notes": ["The remaining notes are on the crystal's structure and ground state.", "r²SCAN+rVV10 puts Cu's and Ag's filled d levels too high, so such a compound's gap is typically 0.6 to 1.1 eV too narrow, and can close."], "caution": "Some of these results are doubtful; see the notes after them.", "values": {"host_band_gap_eV": 0.93, "stable_charges": [2, 0], "further_charges_may_be_stable": true, "transition_levels": [{"charges": "+2/0", "above_valence_band_eV": 0.23, "below_conduction_band_eV": 0.7}], "formation_energy_with_fermi_level_at_valence_band_top_eV": {"+2": 1.48, "+1": 1.84, "0": 1.95}, "formation_energy_with_fermi_level_in_mid_gap_eV": 1.95, "growth_for_these_energies": {"favours_the_defect": "most", "chemical_potentials_from_elements_at_0_K_eV": {"Te": -0.19}, "in_equilibrium_with": ["the phases into which the crystal would decompose, in its place", "elemental Si", "solid Hg₂SiTe₄ (structure by analogy)", "solid HgTe from the Materials Project"]}, "opposite_growth": {"chemical_potentials_from_elements_at_0_K_eV": {"Te": 0.0}, "in_equilibrium_with": ["the phases into which the crystal would decompose, in its place", "elemental Te"], "adds_to_formation_energy_eV": 0.19}, "capture_of_a_carrier": {"charge_before": 2, "captures": "electron", "zero_phonon_line_eV": 0.57, "relaxation_energy_eV": 0.35, "mean_phonon_energy_meV": 7, "huang_rhys_factor": 51.0, "classical_barrier_to_nonradiative_capture_eV": 0.04, "emission_peak_if_radiative_eV": null, "emission_width_at_300_K_eV": null}}, "structure": {"cell": {"a": 8.889, "b": 8.701, "c": 7.447, "beta": 125.55}, "sites": [["Ag", "4b", 0, 0.2259, 0], ["Hg", "2a", 0.4059, 0, 0.4877], ["Si", "2a", 0.9628, 0, 0.532], ["Te", "2a", 0.3158, 0, 0.7897], ["Te", "4b", 0.3719, 0.2748, 0.27], ["Se", "2a", 0.8376, 0, 0.7218]], "relaxed_in": "r²SCAN+rVV10", "starting_structure": "a calculated one from the Open Quantum Materials Database"}, "ground_state": {"method": "r²SCAN+rVV10", "program": "our DFT code", "energy_above_hull_meV_per_atom": 45, "magnetic_order": "none"}, "notes_on_the_results": {"notes": ["Charges from +2 to 0 were calculated, in a supercell of 48 atoms whose images lie 11.5 Å apart. There, at one mean-value k-point, away from Γ, VASP relaxed eight defect structures with PBEsol, and then, with r²SCAN+rVV10, the best at each charge that the defect held. A relaxation stops, often at its first step in the second functional, once it is predicted to gain under 4 meV more in the first or 8 meV in the second, and that gain is counted. One that runs out of steps may have up to 50 meV left. The size correction (after Kumagai and Oba) uses a static permittivity taken as 10.2 to 15.9 by axis. In our DFT code's perturbation theory with r²SCAN a polar vibration is too near zero in frequency to fix the permittivity, and that vibration is taken as real and very soft. That functional gives this crystal a direct gap of only 0.53 eV, so the permittivity is a rough one, from a coarse k-mesh that avoids the points of high symmetry. Of two sites it is on the one that is lowest at a charge of +2, by 0.01 eV in PBEsol. Its other charges were started only there, and on another site its levels may differ.", "Aligned by the mean electrostatic potential, HSE06's valence-band top lies 0.28 eV below r²SCAN+rVV10's, and its conduction-band bottom 0.15 eV above r²SCAN+rVV10's, whose gap is 0.50 eV with the supercell's settings. These values leave out spin–orbit coupling, which narrows the ground state's gap by 0.09 eV. Unless it is said below, a deep level stays put while those edges move, so its depth changes by that edge's shift.", "The level (+2/0) takes more than one electron at once (negative U), and there the charge +1 lies 0.13 eV higher.", "At a charge of +2, one Hg atom nearby moves 1.1 Å away from the site, and then has 1 Se at 2.68 Å and 2 Te at 2.76 Å. At a charge of 0, one Hg atom nearby moves 1.1 Å away from the site, and then has 1 Se at 2.68 Å and 2 Te at 2.76 Å.", "These energies put the crystal 45 meV per atom above its competing phases of other formulas, so it is taken as level with them, which narrows the chemical potentials' range or fixes them.", "At a charge of +2 the defect can capture an electron from the conduction-band bottom, which frees 0.57 eV. The atoms then move, by 8.2 amu^½ Å in mass-weighted distance, and give 0.35 eV to phonons, so the emission peaks at 0.22 eV. Of that relaxation, 0.04 eV is the correction for the cell's size, mostly for the ions' polarisation beyond it. The motion and its forces are only those within the cell. By the forces that set off that motion, the phonons' mean energy is 7 meV, and so the Huang–Rhys factor is 51. That makes the band 0.12 eV wide at half its height in the cold, and 0.32 eV at 300 K. The two states' parabolas cross 0.04 eV up, which is the classical barrier to capture without light. Any error in HSE06's gap passes into these energies. This capture is at the level (+2/+1), 0.36 eV above the valence-band top and 0.57 eV below the conduction-band bottom. That isn't among the levels above, since the state at a charge of +1 misses being stable by 0.13 eV where it comes nearest. In that state, with one unpaired electron and 39% of the atoms' spin on one Si, one Si atom nearby moves 1.4 Å away from the site, and then has 1 Se at 2.28 Å and 2 Te at 2.55 Å. Stiff modes rule the phonons' mean energy, so the Huang–Rhys factor is a lower bound. By these energies so much of what the capture frees goes to phonons that it would hardly give light, so its peak and width are only for information. In our tests in GaN, this method's emission peaks were 0.15 to 0.9 eV too low.", "No run was made at a negative charge, since the search stops where PBEsol shows no level of the defect's own for more electrons, so such a state isn't ruled out. That near the valence-band top, and at so high a charge, (+2/0) may not lie in the gap at all, given the error of the correction for the cell's size. Not every starting structure settled in the search for a distortion that traps an electron at a charge of +2, so a lower state at a charge of +1 may have been missed.", "The level (+2/0) lies inside r²SCAN's own valence band, and would leave the gap if it moved with that edge to HSE06's. Only the nearest neighbours are listed, so longer bonds may be left out.", "The remaining notes are on the crystal's structure and ground state.", "The crystal's relaxation moved far from the starting structure."]}, "run_times": {"this_property": ["Our DFT code, r²SCAN single point, 2 runs (8 atoms): 20 s (36 k-points) and 98 s (180 k-points) on 4 vCPUs (Intel Xeon).", "Our DFT code, r²SCAN single point with band energies, 2 runs (8 atoms, 100 k-points): 19 s (bands at 5 k-points) and 61 s (bands at 177 k-points) on 4 vCPUs (Intel Xeon).", "Our DFT code, HSE06 single point with band energies (8 atoms, 75 k-points, bands at 3 k-points): 2.3 min on 16 vCPUs (Intel Xeon).", "Our DFT code, HSE06 single point (8 atoms, 75 k-points): 2.2 min on 16 vCPUs (AMD EPYC).", "Our DFT code, r²SCAN single point with band energies (8 atoms, 75 k-points, bands at 4 k-points): 15 s on 4 vCPUs (AMD EPYC).", "Our DFT code, r²SCAN DFPT permittivity and Born charges with their ground state (8 atoms, 32 k-points): 5.7 min on 4 vCPUs (AMD EPYC 9R45).", "Our DFT code, r²SCAN DFPT Γ-point phonons with their ground state (8 atoms, 32 k-points): 38 min on 4 vCPUs (Intel Xeon 6975P-C).", "pydefect, finite-size charge corrections, 9 runs: 2 to 3 s each on 4 vCPUs (AMD EPYC), summing to 21 s.", "Its runs, timed or not, include those on the perfect crystal, and any on an element, but not those behind its hull of competing phases."]}}